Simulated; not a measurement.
{"formula": "KSnPS4", "space_group": "P2_1/c", "property": "point defect", "of": {"defect": "Sn vacancy"}, "method": {"name": "r²SCAN supercell at one k-point, searched from several starting structures in PBEsol, corrected for its size, and set against HSE06's band edges", "program": "VASP 6.6.1, with our DFT code for the band edges and the permittivity, and pydefect 0.10.1 for the correction", "known_error": "This sort of defect wasn't checked systematically, but donors' levels deeper than 0.1 eV were 0.4 eV from measured ones on average, and anion vacancies' 0.6 eV; formation energies were 0.5 eV off for Schottky and Frenkel pairs, nearly all in halides, and a like calculation of neutral oxygen vacancies was 0.8 eV off."}, "notes": ["Charges from +2 to −2 were calculated, in a supercell of 56 atoms whose images lie 11.1 Å apart. There, at one mean-value k-point, away from Γ, VASP relaxed 35 defect structures with PBEsol, and then, with r²SCAN, the best at each charge that the defect held. A relaxation stops, often at its first step in the second functional, once it is predicted to gain under 4 meV more in the first or 8 meV in the second, and that gain is counted. One that runs out of steps may have up to 50 meV left. The size correction (after Kumagai and Oba) uses a static permittivity of 7 to 31 by axis.", "The band edges are HSE06's, by our DFT code, 2.6 eV apart. Aligned by the mean electrostatic potential, HSE06's valence-band top lies 0.25 eV below r²SCAN's, and its conduction-band bottom 0.19 eV above r²SCAN's, whose gap is 2.12 eV with the supercell's settings. These values leave out spin–orbit coupling, which narrows the ground state's gap by 0.02 eV. Unless it is said below, a deep level stays put while those edges move, so its depth changes by that edge's shift.", "Only the nearest neighbours are listed, so longer bonds may be left out.", "The remaining notes are on the crystal's structure and ground state.", "The gap in r²SCAN is typically 20 to 30% too narrow, by our tests."], "caution": "Some of these results are doubtful; see the notes after them.", "structure": {"cell": {"a": 6.928, "b": 12.227, "c": 11.417, "beta": 128.96}, "sites": [["K", "4e", 0.1074, 0.1049, 0.3716], ["Sn", "4e", 0.299, 0.6285, 0.6148], ["P", "4e", 0.3437, 0.1621, 0.1336], ["S", "4e", 0.1293, 0.2354, 0.6458], ["S", "4e", 0.127, 0.0833, 0.9276], ["S", "4e", 0.3886, 0.75, 0.8494], ["S", "4e", 0.4911, 0.5466, 0.1963]], "relaxed_in": "r²SCAN", "starting_structure": "a measured one from the Crystallography Open Database"}, "values": {"stable_charges": null, "transition_levels": null, "formation_energy_with_fermi_level_at_valence_band_top_eV": null, "formation_energy_with_fermi_level_in_mid_gap_eV": null}, "ground_state": {"method": "r²SCAN", "program": "our DFT code", "energy_above_hull_meV_per_atom": 0, "magnetic_order": "none"}, "notes_on_the_results": {"notes": ["The defect's levels aren't settled, since at a charge of +2 the whole cell rearranged. Started from the same rearrangement, the perfect supercell gains nothing that matters in PBEsol, so the rearrangement is the defect's own, and reaches too far for this cell.", "The study goes on without counting those runs of the defect, so none of the numbers below is settled. As the Fermi level rises through the gap, the defect's charge goes from 0 to −2. (0/−2) lies 0.96 eV above the valence-band top and 1.60 eV below the conduction-band bottom. It takes more than one electron at once, but there the charge −1 lies 0.03 eV higher with its hole self-trapped (and its self-interaction taken out), so near that a negative U isn't shown.", "At a charge of −2, its 5 nearest S (at first 2.72 to 3.08 Å away) move by up to 0.7 Å outwards and 0.2 Å inwards. At a charge of 0, one S atom nearby moves 1.2 Å away from the site, and then has 1 P at 2.10 Å and 1 Sn at 2.52 Å, while 3 other S atoms move 0.7 to 0.9 Å.", "Formation energy, not settled: 0.00 eV with the Fermi level in mid-gap (0.63 eV at the valence-band top and −2.56 eV at the conduction-band bottom), under the conditions of growth that favour the defect most, with a chemical potential, counted from the element at 0 K, of −0.92 eV for Sn, in equilibrium with solid SnS₂ from the Materials Project and solid K₂P₂S₆ from the Materials Project. Under the conditions that favour it least, it costs 0.50 eV more. Where the energy is below zero, the defect would form until it had moved the Fermi level.", "At a charge of −1 the defect can capture an electron from the conduction-band bottom, which frees 1.62 eV. Its luminescence isn't settled, since its levels aren't, so these numbers are only for information. The atoms then move, by 5.5 amu^½ Å in mass-weighted distance, and give 0.74 eV to phonons, so the emission peaks at 0.88 eV. Of that relaxation, 0.28 eV is the correction for the cell's size, mostly for the ions' polarisation beyond it. The motion and its forces are only those within the cell. By the forces that set off that motion, the phonons' mean energy is 32 meV, and so the Huang–Rhys factor is 23. That makes the band 0.36 eV wide at half its height in the cold, and 0.49 eV at 300 K. The two states' parabolas cross 0.26 eV up, which is the classical barrier to capture without light. Any error in HSE06's gap passes into these energies. This capture is at the level (−1/−2), 0.94 eV above the valence-band top and 1.62 eV below the conduction-band bottom. That isn't among the levels above, since the state at a charge of −1 misses being stable by 0.03 eV where it comes nearest. In that state the hole traps itself. 37% of its orbital is on one Sn, with 36% in all on three S nearby. The Sn's 4 bonds to S, of 2.72 to 3.00 Å, shorten by between 0.11 and 0.28 Å. The Sn moves 0.25 Å relative to those neighbours.", "At a charge of +2, +1 and 0 at least one starting structure didn't settle, or rearranged the whole cell, and is left out. At a charge of 0 or above, the vacancy's holes can bond the anions around it in many ways. So further starting structures brought those anions together, or moved one towards the empty site. The most promising new structures, if any, were also relaxed in r²SCAN, and count where it finds them clearly lower. A still lower one isn't ruled out.", "These further numbers aren't settled. Another state at a charge of +2 isn't counted, since the whole cell rearranged. If it is counted, then by r²SCAN's own states, at +2, +1, 0, −1 and −2, without the trapped one, (+2/0) lies 0.28 eV above the valence-band top.", "The remaining notes are on the crystal's structure and ground state.", "Its volume ends 8% larger than in the measured structure from which it began, which is beyond the usual error."]}, "run_times": {"this_property": ["Our DFT code, r²SCAN single point (28 atoms, 12 k-points): 18 s on 4 vCPUs (Intel Xeon 6975P-C).", "Our DFT code, HSE06 single point with band energies (28 atoms, 12 k-points, bands at 1 k-point): 3.4 min on 32 vCPUs (Intel Xeon).", "Our DFT code, r²SCAN single point with band energies (28 atoms, 45 k-points, bands at 4 k-points): 25 s on 4 vCPUs (AMD EPYC 9R45).", "Our DFT code, r²SCAN DFPT Γ-point phonons, permittivity and Born charges with their ground state (28 atoms, 24 k-points, further k-points of its own for the field's response): 8 s on one H100 GPU.", "Our DFT code, r²SCAN DFPT Γ-point phonons with their ground state (28 atoms, 84 k-points): 4.1 min on 16 vCPUs (AMD EPYC).", "pydefect, finite-size charge corrections, 35 runs: 2 to 5 s each on 4 vCPUs, summing to 86 s.", "Its runs, timed or not, include those on the perfect crystal, and any on an element, but not those behind its hull of competing phases."]}}